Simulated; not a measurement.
{"formula": "LiCrGeS3", "space_group": "P2_1/m", "property": "effective masses", "method": {"name": "r²SCAN+rVV10 without spin–orbit coupling or phonons, as the bare bands' conductivity masses, averaged over each edge's carriers at 300 K", "program": "The DFT code and BoltzTraP2 26.3.1", "known_error": "We have no test on magnets, whose masses depend strongly on the functional."}, "notes": ["The layers lie in the ab plane.", "A carrier's mass is the harmonic mean over directions.", "The distance to the next band is the least at one k-point, among the states within 0.1 eV of the edge.", "The moments are held in their order, which a real crystal may have lost at 300 K. Another order, even of nearly the same energy, can halve or double a heavy mass.", "The remaining notes are on the crystal's structure and ground state.", "Without a U, the gap in r²SCAN+rVV10 of a compound with moments on an open d shell can be several times too narrow.", "r²SCAN+rVV10 can choose the wrong magnetic order, or give one to a crystal that really has none."], "values": {"electron_mass_mₑ": 2.3, "electron_masses_by_direction_mₑ": {"along b": 1.2, "at 11° from c": 3.8, "at 11° from the normal to the bc plane": 5.0}, "electron_mass_within_layers_mₑ": 1.9, "electron_density_of_states_mass_mₑ": 5.4, "effective_density_of_conduction_states_at_300_K_per_cm3": 3.1e+20, "distance_to_the_next_conduction_band_of_its_spin_eV": 0.01, "hole_mass_mₑ": 1.4, "hole_masses_by_direction_mₑ": {"along b": 0.58, "along a": 2.5, "normal to the ab plane": 12}, "hole_mass_within_layers_mₑ": 0.95, "hole_density_of_states_mass_mₑ": 2.6, "effective_density_of_valence_states_at_300_K_per_cm3": 1.1e+20, "distance_to_the_next_valence_band_of_its_spin_eV": 0.14}, "structure": {"cell": {"a": 5.995, "b": 3.53, "c": 10.319, "beta": 101.71}, "sites": [["Li", "2e", 0.052, 0.25, 0.1527], ["Cr", "2e", 0.5491, 0.25, 0.1432], ["Ge", "2e", 0.3589, 0.25, 0.5633], ["S", "2e", 0.2527, 0.25, 0.9479], ["S", "2e", 0.6431, 0.25, 0.7606], ["S", "2e", 0.8356, 0.25, 0.3482]], "relaxed_in": "r²SCAN+rVV10", "starting_structure": "a calculated one from the Open Quantum Materials Database"}, "ground_state": {"method": "r²SCAN+rVV10", "program": "dft", "energy_above_hull_meV_per_atom": 17, "magnetic_order": "antiferromagnetic"}, "notes_on_the_results": {"notes": ["The magnetic cell is twice as large as the crystal's primitive cell. That folds the bands, so the next band can be the same one, brought from another wavevector."]}, "run_times": {"this_property": ["r²SCAN+rVV10 single point with band energies, 7 runs (24 atoms, 112 k-points, spin-polarised): from 23 s (bands at 2 k-points) to 2.7 min (bands at 320 k-points) on 16 vCPUs (Intel Xeon), summing to 12 min.", "BoltzTraP2, band interpolation and Boltzmann transport (24 atoms, 12 bands, 567 irreducible k-points): 17 s on 4 vCPUs (AMD EPYC).", "Together these used 3.1 vCPU-hours."]}}